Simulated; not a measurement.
{"formula": "Sc3CuIn2", "space_group": "P4/mmm", "property": "magnetic ground state among collinear orders", "method": {"name": "r²SCAN", "program": "dft", "known_error": "On metals with no moment on V to Ni or in an f shell in our tests, it told rightly whether a magnet has a net moment or is an antiferromagnet in 4 of 7, gave moments to 7 of 18 that have no magnetic order, and made weak magnets' moments several times too large. Its competing phases and elements may have used any of our builds. Put on one zero, their energies agreed within 0.13 meV per atom in nine of ten, but about one magnetic run in fifty ended in another state."}, "notes": ["The moments are spins alone, and a site's is that within a sphere whose radius is about 0.4 of its atom's shortest bond.", "A label such as Sc1 counts that element's sites, in the structure's order.", "r²SCAN can give a metal moments that are too large, or that the real one lacks, and can choose the wrong order."], "caution": "Some of these results are doubtful; see the notes after them.", "structure": {"cell": {"a": 3.292, "c": 11.38}, "sites": [["Sc", "1a", 0, 0, 0], ["Sc", "2g", 0, 0, 0.363], ["Cu", "1d", 0.5, 0.5, 0.5], ["In", "2h", 0.5, 0.5, 0.1822]], "relaxed_in": "r²SCAN", "starting_structure": "a calculated one from the Alexandria database"}, "values": {"magnetic_order": "antiferromagnetic", "kind_of_order_is_decided_in_this_method": true, "net_moment_μB_per_formula_unit": 0.0, "site_moments_μB": {"Sc1": [0.38, -0.38]}, "list_of_orders": [{"order": "the ground state's order (spins opposed in none of the Sc1–Sc1 pairs at 3.30 Å and all at 11.33 Å)", "energy_meV_per_magnetic_atom": -3.1}, {"order": "spins opposed in none of the Sc1–Sc1 pairs at 3.30 Å and half at 11.33 Å", "energy_meV_per_magnetic_atom": -0.5}, {"order": "parallel spins", "energy_meV_per_magnetic_atom": 0}, {"order": "spins opposed in half of the Sc1–Sc1 pairs at 3.30 Å and all at 11.33 Å (0.3 μB on Sc)", "energy_meV_per_magnetic_atom": 4.5}]}, "ground_state": {"method": "r²SCAN", "program": "dft", "energy_above_hull_meV_per_atom": 22}, "notes_on_the_results": {"notes": ["By their coarse meshes of k-points, the list's energies can be several meV off.", "Spins are parallel out to 10.41 Å, and opposed in all of the Sc1–Sc1 pairs at 11.38 Å and in all at 11.85 Å. The spins form alternating (001) layers, 11.4 Å apart.", "This is the lowest state found from nine collinear starts. The list's distances and energies, per magnetic atom, are from rougher runs with fewer k-points, on the structure relaxed from parallel spins. With the two compared states relaxed and with the full k-points, this state lies 4.3 meV per magnetic atom below parallel spins. The list leaves out further states, from +9.9 up. The atoms that count as magnetic here are 1/3 of the Sc."]}}